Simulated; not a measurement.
{"material": "AlN with Y on 8.33% of the cation sites, as a (0001) film at 0% biaxial strain", "wanted": "its permittivity, stiffness and piezoelectric constants", "series": ["AlN with 4 X on cation sites, in a cell of 48 formula units, as a film at 0% strain: the element X changes", "Wurtzites with 4 Y on cation sites, in a cell of 48 formula units, as a film at 0% strain: the host changes", "AlN with n Y on cation sites, in a cell of 48 formula units, as a film at 0% strain: the number n changes", "AlN with 4 Y on cation sites, in a cell of 48 formula units, as a film: the strain changes"], "method": "Plane-wave PAW DFT in our DFT code, at 0 K, in a neutral periodic cell of 48 formula units, Al44Y4N48, with a smooth cutoff centred at 570 eV (510 in HSE06). Structures were searched with the learned potential PET-MAD, and relaxed on the forces of r²SCAN+rVV10. The cations are in one fixed quasi-random arrangement. The film is a bulk cell with no surfaces, whose plane is held at this strain from the same composition's stress-free wurtzite phase (positive is tensile). Its height is free. Values in r²SCAN, PBEsol and LDA are each relaxed again in that functional, on its own lattice. Gaps are between the last filled and the first empty level on four k-points that include Γ, after a search for lower electronic states, and HSE06's are on the r²SCAN+rVV10 structures. Optical permittivities and Born charges are by perturbation theory, on k-points that our DFT code refines. The ions' harmonic response, the stiffness and the Berry phases are by finite differences on the k-point (¼, ¼, ¼).", "definitions": "Permittivities are relative and at fixed strain, stiffnesses are at fixed field, and piezoelectric constants are the proper ones. All are those of one domain, with no part from moving walls, hopping defects or a change of phase. Axis 3 is c, from a cation to the anion that it bonds along c, and the tensors are averaged about it. d33f = e33/C33 and e31f = e31 − e33·C13/C33 are a clamped film's, kt² = e33²/(e33² + ε₀·ε33·C33), and the sound speed is the longitudinal one at open circuit. Stiffnesses are the slopes of the stress in the strained state, and C13 is that of σ3. The effective polar frequency is that at which one vibration with all the Born charges' strength would give the ions' part of the permittivity. The shifts are means along axis 3, for a field or a strain along it, and linearity is tested only there. Coordinations are Hoppe's effective ones.", "known_errors": ["Mean errors of r²SCAN+rVV10 against measurements at room temperature, with marks that were set beforehand: undoped wurtzites' stiffness, 5% on 15 values (mark 10%); undoped wurtzites' piezoelectric constants, 17% on 6 values (mark 20%); undoped wurtzites' static permittivity, 8% on 5 values (mark 15%); AlScN's stiffness, 5% on 14 values (mark 10%) and 8% on 6 changes with doping (mark 50%); AlScN's piezoelectric constants e, 10% on 11 values (mark 20%) and 22% on 2 changes with doping (mark 50%); AlScN's piezoelectric constants d, 13% on 7 values (mark 30%); d33 in wurtzite alloys other than AlScN, 57% on 4 values (mark 30%), which misses; their gain in d33, 37% on 6 changes with doping (mark 50%); AlN alloys' coupling, 36% on 7 values (mark 30%) and 65% on 2 changes with doping (mark 50%), which misses; AlN alloys' sound speed, 6% on 5 values (mark 7%) and 20% on 3 changes with doping (mark 50%); AlN alloys' static permittivity, 19% on 8 values (mark 20%); wurtzites' optical permittivity, 12% on 11 values (mark 10%) and 37% on 5 changes with doping (mark 50%), which misses.", "For AlN and its alloys alone, the sizes were off by these amounts: static permittivity −35 to +15% (9 values); constants e −13 to +24% (14 values); constants d −22 to +28% (9 values); coupling −4 to +94% (7 values); stiffness −16 to +14% (19 values); optical permittivity −6 to −3% (3 values).", "Most alloys' measured values are films' or resonators', and laboratories differ by up to about half, so that error may not all be the method's. Strained films, GaN's piezoelectric constants and hosts other than AlN, GaN and ZnO weren't checked against measurements.", "Against denser k-meshes, in three alloys, the semilocal permittivities, stiffnesses and e33 moved by 0.2% at most, and the shears' e by under 2%.", "In 8 polar cells VASP, along our DFT code's patterns of shifts, differed on average by 12.6% in the ions' part of ε33, 1.2% in e33 and 0.3% in C33.", "In 12 nitride alloys, the standard deviation between two or three quasi-random arrangements was 0 to 8% in e33, 1 to 12% in d33f and 0 to 5% in ε33."], "phases": {"wurtzite": {"static_permittivity_33": {"r²SCAN+rVV10": 10.26, "r²SCAN": 10.29, "PBEsol": 10.96, "LDA": 10.69}, "static_permittivity_11": {"r²SCAN+rVV10": 8.45, "r²SCAN": 8.48, "PBEsol": 8.97, "LDA": 8.77}, "optical_permittivity_33": {"r²SCAN+rVV10": 4.63, "r²SCAN": 4.61, "PBEsol": 5.05, "LDA": 4.95}, "optical_permittivity_11": {"r²SCAN+rVV10": 4.46, "r²SCAN": 4.44, "PBEsol": 4.85, "LDA": 4.76}, "e33_C_per_m2": {"r²SCAN+rVV10": 1.71, "r²SCAN": 1.66, "PBEsol": 1.8, "LDA": 1.87}, "e31_C_per_m2": {"r²SCAN+rVV10": -0.66, "r²SCAN": -0.64, "PBEsol": -0.7, "LDA": -0.73}, "e15_C_per_m2": {"r²SCAN+rVV10": -0.34, "r²SCAN": -0.33, "PBEsol": -0.36, "LDA": -0.38}, "d33f_pm_per_V": {"r²SCAN+rVV10": 5.2, "r²SCAN": 5.06, "PBEsol": 5.99, "LDA": 5.94}, "e31f_C_per_m2": {"r²SCAN+rVV10": -1.27, "r²SCAN": -1.21, "PBEsol": -1.39, "LDA": -1.45}, "thickness_coupling_kt2_percent": {"r²SCAN+rVV10": 8.9, "r²SCAN": 8.4, "PBEsol": 10.0, "LDA": 10.5}, "C33_GPa": {"r²SCAN+rVV10": 329, "r²SCAN": 328, "PBEsol": 301, "LDA": 315}, "C11_GPa": {"r²SCAN+rVV10": 358, "r²SCAN": 357, "PBEsol": 334, "LDA": 349}, "C12_GPa": {"r²SCAN+rVV10": 142, "r²SCAN": 139, "PBEsol": 138, "LDA": 146}, "C13_GPa": {"r²SCAN+rVV10": 116, "r²SCAN": 113, "PBEsol": 115, "LDA": 121}, "C44_GPa": {"r²SCAN+rVV10": 109, "r²SCAN": 110, "PBEsol": 100, "LDA": 104}, "sound_speed_along_c_km_per_s": {"r²SCAN+rVV10": 10.13, "r²SCAN": 10.12, "PBEsol": 9.78, "LDA": 9.91}, "gap_eV": {"r²SCAN+rVV10": 4.18, "r²SCAN": 4.2, "PBEsol": 3.5, "LDA": 3.72, "HSE06": 4.96}, "lattice_constants_A": {"r²SCAN+rVV10": [3.166, 5.02], "r²SCAN": [3.17, 5.028], "PBEsol": [3.174, 5.024], "LDA": [3.149, 4.984]}, "what_explains_them_in_r²SCAN+rVV10": {"c_over_a": 1.586, "mean_u": 0.3845, "least_and_most_buckling_of_a_column_A": [0.41, 0.64], "volume_per_cation_site_A3": 21.79, "density_g_per_cm3": 3.516, "by_element": {"Al": {"coordination": 4.0, "bond_A": 1.899, "bader_charge_e": 2.5, "born_charge_11_33_e": [2.55, 2.7], "shift_against_N_pm_per_MV_per_cm": 0.23, "shift_against_N_pm_per_percent_of_strain": 0.9}, "Y": {"coordination": 4.1, "bond_A": 2.191, "bader_charge_e": 1.97, "born_charge_11_33_e": [3.2, 3.35], "shift_against_N_pm_per_MV_per_cm": 0.4, "shift_against_N_pm_per_percent_of_strain": 2.7}, "N": {"coordination": 3.8, "bond_A": 1.906, "bader_charge_e": -2.45, "born_charge_11_33_e": [-2.61, -2.76]}}, "mean_stress_in_the_plane_GPa": 0.0, "effective_polar_frequency_11_33_per_cm": [637, 567], "ions'_part_of_the_permittivity_33": {"linear": 5.63, "between fields of ±1 MV/cm": 5.62}, "with_the_ions_clamped": {"e33_C_per_m2": -0.46, "C33_GPa": 437}, "ions'_part_of_e33_C_per_m2": {"linear": 2.17, "between strains of ±0.5%": 2.17}}}}, "changes": {"from": "AlN with Y on 8.33% of the cation sites, stress-free", "the wurtzite phase's static permittivity along c": {"r²SCAN+rVV10": 0.0, "r²SCAN": 0.0, "PBEsol": 0.0, "LDA": 0.0, "methods_agree_on_the_sign": "too close to tell"}, "the wurtzite phase's e33, in C/m²": {"r²SCAN+rVV10": 0.0, "r²SCAN": 0.0, "PBEsol": 0.0, "LDA": 0.0, "methods_agree_on_the_sign": "too close to tell"}, "the wurtzite phase's d33 with its plane clamped, in pm/V": {"r²SCAN+rVV10": 0.0, "r²SCAN": 0.01, "PBEsol": 0.0, "LDA": 0.0, "methods_agree_on_the_sign": "too close to tell"}, "the wurtzite phase's thickness coupling kt², in %": {"r²SCAN+rVV10": 0.0, "r²SCAN": 0.0, "PBEsol": 0.0, "LDA": 0.0, "methods_agree_on_the_sign": "too close to tell"}, "the wurtzite phase's C33, in GPa": {"r²SCAN+rVV10": 0, "r²SCAN": 0, "PBEsol": 0, "LDA": 0, "methods_agree_on_the_sign": "too close to tell"}}, "r²SCAN+rVV10_structure_of_the_wurtzite_phase": {"cell_A": [[9.499, 0.0, 0.0], [0.0, 10.968, 0.0], [0.0, 0.0, 10.041]], "fractional_positions": {"Al": "0.9987 0.0026 0.0002; 0.1648 0.2506 0.9989; 0.0015 0.1668 0.2507; 0.1562 0.4145 0.2460; 0.9931 0.9992 0.5008; 0.1591 0.2522 0.5000; 0.9996 0.1672 0.7495; 0.1614 0.4187 0.7550; 0.9979 0.5010 0.9999; 0.1639 0.7496 0.0007; 0.0033 0.6677 0.2503; 0.1580 0.9158 0.2448; 0.9923 0.4977 0.5016; 0.1579 0.7546 0.5005; 0.0010 0.6655 0.7500; 0.1619 0.9162 0.7576; 0.3320 0.0004 0.0026; 0.5008 0.2463 0.0070; 0.3293 0.1732 0.2465; 0.5082 0.4068 0.2485; 0.5074 0.2437 0.4941; 0.3307 0.1599 0.7550; 0.3309 0.5021 0.0107; 0.4951 0.7532 0.9940; 0.3280 0.6807 0.2477; 0.5024 0.9205 0.2439; 0.5068 0.7543 0.5080; 0.3263 0.6717 0.7535; 0.5009 0.9173 0.7567; 0.6691 0.0006 0.9993; 0.8342 0.2489 0.0000; 0.6709 0.1629 0.2497; 0.8370 0.4098 0.2512; 0.6755 0.9964 0.4996; 0.8334 0.2482 0.4995; 0.6687 0.1581 0.7484; 0.8395 0.4154 0.7518; 0.6699 0.4951 0.0027; 0.8402 0.7540 0.9965; 0.8397 0.9212 0.2497; 0.6796 0.4986 0.5053; 0.8360 0.7505 0.5071; 0.6726 0.6700 0.7523; 0.8363 0.9174 0.7512", "Y": "0.3332 0.9991 0.4905; 0.4993 0.4106 0.7480; 0.3292 0.5036 0.4779; 0.6661 0.6699 0.2447", "N": "0.0000 0.0059 0.1882; 0.1634 0.2513 0.1867; 0.9982 0.1632 0.4424; 0.1367 0.4070 0.4310; 0.0003 0.0017 0.6922; 0.1676 0.2509 0.6934; 0.9999 0.1674 0.9390; 0.1659 0.4177 0.9470; 0.9956 0.5023 0.1887; 0.1627 0.7504 0.1881; 0.9978 0.6627 0.4428; 0.1391 0.9098 0.4309; 0.9997 0.4992 0.6923; 0.1622 0.7543 0.6920; 0.0010 0.6654 0.9387; 0.1640 0.9166 0.9478; 0.3296 0.0036 0.2000; 0.5022 0.2422 0.1939; 0.3301 0.1929 0.4319; 0.5280 0.4065 0.4427; 0.3293 0.9941 0.7119; 0.4988 0.2199 0.6807; 0.3329 0.1678 0.9456; 0.4966 0.4155 0.9670; 0.3331 0.5026 0.2095; 0.4782 0.7640 0.1772; 0.3338 0.7003 0.4357; 0.5277 0.9078 0.4305; 0.3116 0.5118 0.6972; 0.4993 0.7506 0.6998; 0.3300 0.6667 0.9436; 0.5013 0.9203 0.9445; 0.6710 0.9994 0.1878; 0.8364 0.2460 0.1908; 0.6724 0.1601 0.4391; 0.8346 0.4128 0.4410; 0.6695 0.9938 0.6913; 0.8318 0.2488 0.6909; 0.6668 0.1672 0.9401; 0.8351 0.4142 0.9408; 0.6722 0.4787 0.1873; 0.8569 0.7632 0.1828; 0.6693 0.6649 0.4646; 0.8351 0.9134 0.4411; 0.6889 0.5087 0.6927; 0.8383 0.7532 0.6967; 0.6680 0.6667 0.9497; 0.8346 0.9194 0.9394"}}, "run_times": ["one phase's search with PET-MAD, and its r²SCAN+rVV10 relaxations in our DFT code (96 atoms): 152 s on 4 vCPUs (AMD EPYC).", "one phase's search with PET-MAD, and its r²SCAN+rVV10 relaxations in our DFT code (96 atoms): 111 s on 8 vCPUs (AMD EPYC).", "one phase's r²SCAN+rVV10 relaxations in our DFT code as a clamped film, with starts and steps from PET-MAD (96 atoms): 121 s on 8 vCPUs (Intel Xeon).", "r²SCAN+rVV10 relaxations and responses to fields and strains, for 1 phase, in our DFT code (96 atoms): 4,288 s on 8 vCPUs (Intel Xeon).", "the phases relaxed again in r²SCAN, in our DFT code, with steps from PET-MAD (96 atoms): 108 s on 8 vCPUs (Intel Xeon).", "r²SCAN relaxations and responses to fields and strains, for 1 phase, in our DFT code (96 atoms): 1,254 s on 16 vCPUs (Intel Xeon).", "the phases relaxed again in PBEsol, in our DFT code, with steps from PET-MAD (96 atoms): 91 s on 8 vCPUs (Intel Xeon).", "PBEsol relaxations and responses to fields and strains, for 1 phase, in our DFT code (96 atoms): 239 s on 16 vCPUs (AMD EPYC).", "the phases relaxed again in LDA, in our DFT code, with steps from PET-MAD (96 atoms): 133 s on 8 vCPUs (Intel Xeon).", "LDA relaxations and responses to fields and strains, for 1 phase, in our DFT code (96 atoms): 161 s on 16 vCPUs (AMD EPYC).", "HSE06 single points in our DFT code, with a search for lower electronic states (96 atoms): 10 s on one H100."]}